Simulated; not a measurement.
{"formula": "Sr2CuRhO6", "space_group": "I4/m", "property": "plasma frequency and Fermi velocity", "method": {"name": "r²SCAN", "program": "The DFT code and BoltzTraP2 26.3.1", "known_error": "In our tests on 28 metals, its plasma frequencies missed the measured ones by 13% in the median and were mostly too high, most of all in the magnets Fe and FeSn, at 1.7 and 2.6 times the measured."}, "notes": ["BoltzTraP2 interpolated the bands from 2457 irreducible k-points. The sums over the Fermi surface are at 300 K, without spin–orbit coupling. The plasma frequency is Drude's, unscreened. All electrons are taken to have one mean free path λ, which isn't calculated. Correlations that make electrons heavier are left out.", "These are the figures of the magnetic order that is given, and can change much with that order.", "The remaining notes are on the crystal's structure and ground state.", "Without a U, r²SCAN can turn an insulating oxide or halide with moments into a metal.", "r²SCAN can give a metal moments that are too large, or that the real one lacks, and can choose the wrong order."], "caution": "The crystal's structure or ground state is in some doubt; see the notes after the results.", "values": {"plasma_frequency_eV": 1.99, "rms_fermi_velocity_1e5_m_per_s": 3.06, "resistivity_times_mean_free_path_1e-16_ohm_m2": 43.6, "lowest_plasma_frequency_eV": 1.7, "highest_plasma_frequency_eV": 2.47, "resistivity_times_mean_free_path_along_best_axis_1e-16_ohm_m2": 33.6, "resistivity_times_mean_free_path_along_worst_axis_1e-16_ohm_m2": 51.2, "spin_polarisation_of_current_percent": -100}, "structure": {"cell": {"a": 5.428, "c": 8.123}, "sites": [["Sr", "4d", 0, 0.5, 0.25], ["Cu", "2a", 0, 0, 0], ["Rh", "2b", 0, 0, 0.5], ["O", "4e", 0, 0, 0.2603], ["O", "8h", 0.203, 0.3005, 0]], "relaxed_in": "r²SCAN", "starting_structure": "a calculated one from the Alexandria database"}, "ground_state": {"method": "r²SCAN", "program": "dft", "energy_above_hull_meV_per_atom": 25, "magnetic_order": "ferromagnetic"}, "notes_on_the_results": {"notes": ["The plasma frequency is 1.70 eV in the ab plane and 2.47 along c, with a root mean square of 1.99.", "The resistivity times λ is 51.2 × 10⁻¹⁶ Ω m² in the ab plane and 33.6 along c, with a harmonic mean of 43.6.", "The mean plasma frequency is 0.00 eV for the majority spin and 1.99 eV for the minority spin, which add in squares. In these sums the two spins have 0.00 and 0.19 states per eV and atom. With one relaxation time, the current's spin polarisation is 100%, in favour of the minority spin.", "The remaining notes are on the crystal's structure and ground state.", "The crystal's relaxation began in space group C2/m with 10 atoms in the primitive cell, and ended within 0.03 Å of the higher symmetry of space group I4/m.", "The ground state leaves out spin–orbit coupling, which is strong on Rh, and can change or remove the moments, and with them the order and any gap."]}, "run_times": {"this_property": ["r²SCAN single point with band energies, 8 runs (10 atoms, 9×9×9 k-mesh, spin-polarised): from 17 s (bands at 365 k-points) to 69 s (bands at 819 k-points) on 16 vCPUs, summing to 4.8 min.", "BoltzTraP2, band interpolation and Boltzmann transport, 3 runs (10 atoms, 5 bands): from 5 s (365 irreducible k-points) to 29 s (2,457 irreducible k-points) on 4 vCPUs (AMD EPYC), summing to 40 s.", "Together these used 80 vCPU-minutes."]}}